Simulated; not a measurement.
{"material": "amorphous SiO₂/largely crystalline HfO₂ with an oxide layer of 75% Ho and 25% Ba", "family": "dipole layers between amorphous silica and largely crystalline hafnia", "design": {"dopant": "Ba", "codopant": "Ho", "share": 75}, "added_cations_1e14_per_cm2": {"Ba": 1.81, "Ho": 5.44}, "method": "Learned potentials made this structure. NEP89 quenched the two films, and PET-MAD relaxed them, and then, with every mass set to 25 u, melted the middle of the stack at 5000 K, held it at 3200 K for 4.5 ps, cooled it to 1400 K in 9 ps and then to 100 K, and relaxed it. r²SCAN in our DFT code at 500 eV (PAW, Γ point, dipole correction) then relaxed it for up to 12 steps, towards 0.12 eV/Å. Atoms tagged 0 stayed where the potentials put them, and those tagged 2 moved as one body. The undoped stacks' and crystalline oxides' values were calculated beforehand in our DFT code, with the same PAW files. A threshold shift is the vacuum step of a blank, which is the same stack with a layer of HfO₂, less this stack's. The learned potential is poor for open 4f shells, so it melted Y in place of Ho, and only the DFT relaxation tells the two apart. There Ho is trivalent, with its 4f electrons held in the core, so their levels are left out of the gap.", "check_against_measurements": "This method missed its check: for six elements, differences between mean shifts were 0.32 V off, where 0.25 was allowed and predicting no change gives 0.44. That supports a large change's direction, and not its size. The other quantities are unchecked. No measured shift was compared for Ba. No measured shift was compared for Ho.", "limits": "There is no silicon channel, gate metal or fixed charge, and the layer was put at the interface by hand. The potentials have no explicit long-range electrostatics. PET-MAD's energies favour large dipoles more than r²SCAN's do, so it probably exaggerates differences between layers. The slab's free faces can set its gap. The melt's height is fixed by an assumed volume for each oxide, which the added thickness mostly repeats.", "note": "This is one small glass. Its step scatters from glass to glass by 0.6 to 1.2 V, depending on the layer, so only the mean of many is a prediction. A state's shares are as our DFT code divides it among the atoms, and another division would give other shares.", "caution": "Some of these results are doubtful; see the notes after them.", "zero_of_the_shifts": "The blank only adds HfO₂ to HfO₂, which should shift nothing, yet its vacuum step lies 0.26 ± 0.05 V from that of the stack with no layer, for an unknown cause. So the zero of these shifts is unsure by about that much, and those from the blank were mostly more negative than the measured ones.", "threshold_shift_of_all_cells_V": {"mean": -0.553, "standard_error": 0.078, "cells": 128, "mean_from_the_stack_with_no_layer": -0.289}, "r2SCAN": {"vacuum_step_hafnia_less_silica_eV": -1.305, "slab_gap_eV": 4.066, "highest_filled_state_shares": {"O": 0.95, "Si": 0.02, "Hf": 0.0, "Ho": 0.02, "Ba": 0.0}, "lowest_empty_state_shares": {"O": 0.39, "Si": 0.0, "Hf": 0.6, "Ho": 0.0, "Ba": 0.0}, "threshold_shift_V": -0.24, "largest_force_left_eV_per_angstrom": 0.097, "dopants": {"Ba": {"effective_coordination_number": 6.79, "oxygen_bond_angstrom": 2.72, "share_of_its_oxygens_on_Si": 0.5, "share_of_its_oxygens_on_Hf": 0.42}, "Ho": {"effective_coordination_number": 5.23, "oxygen_bond_angstrom": 2.24, "share_of_its_oxygens_on_Si": 0.39, "share_of_its_oxygens_on_Hf": 0.61}}, "Si_O_Si_bridges": 43, "oxygens_on_one_Si": 10, "O_O_bonds": 0}, "structure_from_the_learned_potentials": {"cell_angstrom": [10.5, 10.5, 29.0], "elements": "O Si Si Si O O O Si O O O O O O O Si O O Si Si O O Si O O Si O O Si O Si O Si O Si O O O Si O O O O O Si Si O O O Si O O O O Si O O Si O O O O O Si O Si O Si Si Si O O O O O Hf O Hf O O Hf Hf Hf Hf Hf O O O Hf O O O O Hf O Hf O O O O O O O O O O O O O Hf O Hf Hf O Hf Hf O O O O Hf Hf O O O Hf O O Hf O Hf Hf Hf O O O Hf O O O O Hf O O Ho Ba Ho Ho O Ho O O Ba O O Ho O O O O Ho O O", "tags": "1110101001101010110001001000111010000111111011110110101010000101001110101111211111112121212222212212122212221221222111112111222111222211221221211111111111111111111", "positions_angstrom": [[0.844, 7.797, 13.202], [6.434, 8.562, 10.344], [1.281, 8.213, 11.689], [6.634, 8.382, 7.354], [3.43, 8.777, 13.462], [3.826, 2.789, 8.669], [7.517, 9.376, 11.238], [9.465, 2.589, 8.122], [0.504, 2.255, 7.658], [9.388, 5.412, 12.619], [0.097, 7.806, 10.671], [0.215, 10.23, 7.615], [6.451, 6.95, 10.282], [9.564, 5.928, 5.934], [4.986, 8.76, 11.117], [0.152, 10.073, 5.98], [0.455, 2.94, 11.472], [7.056, 4.724, 11.529], [8.408, 1.641, 5.685], [4.251, 2.934, 7.129], [5.741, 6.997, 7.356], [1.739, 9.789, 11.652], [5.97, 5.375, 7.277], [7.142, 5.053, 6.213], [4.783, 2.645, 13.644], [5.689, 0.572, 5.947], [8.088, 7.968, 6.811], [10.138, 7.206, 8.245], [10.18, 1.744, 10.679], [1.628, 4.869, 12.823], [7.148, 5.502, 10.083], [8.391, 1.663, 7.32], [3.656, 2.745, 10.255], [6.766, 9.087, 8.796], [2.854, 0.858, 5.993], [1.548, 0.157, 5.321], [4.211, 0.313, 5.277], [0.694, 0.857, 9.778], [10.153, 6.536, 9.733], [6.206, 3.37, 17.664], [5.063, 2.669, 11.04], [2.021, 1.212, 13.414], [2.848, 4.034, 10.833], [4.683, 4.481, 6.83], [7.866, 5.098, 12.972], [3.985, 7.988, 12.15], [7.139, 6.503, 13.534], [9.139, 2.453, 9.681], [3.076, 2.492, 6.068], [5.303, 1.752, 12.378], [0.685, 5.331, 10.17], [6.43, 4.784, 8.713], [8.69, 5.887, 9.836], [9.149, 4.119, 7.725], [5.707, 6.773, 14.219], [2.651, 0.53, 7.603], [2.688, 7.441, 11.321], [9.586, 7.378, 6.711], [9.504, 0.503, 5.286], [8.792, 3.213, 5.286], [6.974, 1.133, 5.096], [2.817, 1.456, 10.734], [6.045, 9.573, 6.441], [2.676, 0.553, 12.091], [5.433, 1.809, 6.984], [8.686, 4.574, 6.231], [9.345, 0.834, 11.71], [7.948, 0.073, 12.254], [1.294, 4.358, 11.319], [1.196, 0.878, 8.237], [6.815, 1.252, 12.281], [10.424, 8.464, 5.814], [10.143, 2.895, 18.201], [4.991, 2.529, 20.226], [1.504, 3.245, 20.183], [10.21, 8.795, 19.767], [10.31, 1.272, 22.089], [3.385, 3.792, 19.775], [5.519, 7.841, 20.249], [8.587, 7.547, 20.18], [6.776, 3.495, 19.67], [10.135, 4.168, 19.747], [1.927, 8.548, 14.813], [6.513, 9.672, 19.857], [6.81, 5.052, 23.477], [2.724, 4.961, 18.235], [5.062, 9.004, 23.842], [8.169, 4.979, 19.364], [5.062, 7.636, 22.371], [2.961, 3.772, 15.573], [3.306, 3.801, 21.891], [6.81, 6.519, 22.083], [10.314, 3.801, 21.894], [10.31, 5.05, 23.48], [3.308, 1.272, 22.086], [9.076, 1.169, 18.809], [5.057, 3.754, 23.842], [1.563, 9.0, 23.843], [3.697, 7.234, 17.682], [10.309, 6.52, 22.087], [8.668, 2.667, 20.282], [1.562, 3.753, 23.854], [1.559, 0.943, 23.904], [8.56, 0.946, 23.903], [3.389, 2.565, 18.126], [8.556, 6.198, 23.901], [6.817, 3.799, 21.894], [5.061, 0.944, 23.896], [5.346, 5.062, 19.544], [5.061, 2.385, 22.37], [6.818, 9.048, 21.888], [0.797, 10.375, 17.063], [1.56, 7.635, 22.368], [1.559, 6.197, 23.901], [8.561, 7.637, 22.369], [1.381, 3.62, 17.014], [1.69, 6.87, 15.822], [0.346, 9.652, 15.233], [9.323, 0.519, 16.954], [1.352, 7.558, 20.062], [10.31, 10.297, 23.474], [5.126, 1.562, 18.051], [0.329, 8.412, 17.82], [5.112, 5.469, 14.993], [3.312, 6.521, 22.087], [6.812, 10.3, 23.473], [10.312, 9.049, 21.887], [0.344, 5.356, 18.275], [6.864, 6.686, 19.243], [6.691, 6.117, 17.337], [1.559, 2.388, 22.378], [8.562, 2.389, 22.375], [3.309, 10.296, 23.473], [8.565, 3.755, 23.852], [6.856, 8.613, 18.215], [8.556, 10.099, 19.96], [3.309, 5.049, 23.478], [6.814, 1.271, 22.083], [6.979, 1.302, 18.959], [5.062, 6.197, 23.904], [8.564, 9.003, 23.844], [1.74, 6.891, 18.076], [3.309, 9.048, 21.886], [4.819, 10.284, 18.926], [8.251, 4.743, 16.348], [9.946, 1.718, 14.298], [3.352, 1.511, 15.174], [3.699, 4.529, 13.589], [0.391, 0.166, 19.102], [4.799, 8.958, 17.036], [0.018, 4.041, 15.673], [4.287, 0.47, 12.471], [8.264, 8.726, 15.757], [7.804, 4.059, 14.234], [9.119, 6.42, 15.652], [4.71, 5.177, 17.141], [4.667, 6.667, 12.877], [5.645, 8.065, 15.149], [8.303, 10.189, 13.731], [5.055, 0.7, 16.305], [0.153, 5.842, 14.297], [1.429, 1.679, 16.38], [2.725, 9.735, 16.312]]}, "structure_after_r2SCAN": {"cell_angstrom": [10.5, 10.5, 29.0], "elements": "O Si Si Si O O O Si O O O O O O O Si O O Si Si O O Si O O Si O O Si O Si O Si O Si O O O Si O O O O O Si Si O O O Si O O O O Si O O Si O O O O O Si O Si O Si Si Si O O O O O Hf O Hf O O Hf Hf Hf Hf Hf O O O Hf O O O O Hf O Hf O O O O O O O O O O O O O Hf O Hf Hf O Hf Hf O O O O Hf Hf O O O Hf O O Hf O Hf Hf Hf O O O Hf O O O O Hf O O Ho Ba Ho Ho O Ho O O Ba O O Ho O O O O Ho O O", "tags": "1110101001101010110001001000111010000111111011110110101010000101001110101111211111112121212222212212122212221221222111112111222111222211221221211111111111111111111", "positions_angstrom": [[1.02, 7.751, 13.105], [6.548, 8.541, 10.322], [1.434, 8.144, 11.585], [6.634, 8.382, 7.354], [3.607, 8.718, 13.295], [3.826, 2.789, 8.669], [7.63, 9.34, 11.224], [9.465, 2.589, 8.122], [0.504, 2.255, 7.658], [9.585, 5.332, 12.514], [0.206, 7.739, 10.626], [0.215, 10.23, 7.615], [6.614, 6.934, 10.278], [9.564, 5.928, 5.934], [5.065, 8.748, 10.975], [0.152, 10.073, 5.98], [0.581, 2.935, 11.441], [7.174, 4.663, 11.495], [8.408, 1.641, 5.685], [4.251, 2.934, 7.129], [5.741, 6.997, 7.356], [1.927, 9.705, 11.514], [5.97, 5.375, 7.277], [7.142, 5.053, 6.213], [4.955, 2.647, 13.499], [5.689, 0.572, 5.947], [8.088, 7.968, 6.811], [10.138, 7.206, 8.245], [10.274, 1.754, 10.665], [1.804, 4.879, 12.754], [7.237, 5.456, 10.057], [8.391, 1.663, 7.32], [3.765, 2.698, 10.241], [6.766, 9.087, 8.796], [2.854, 0.858, 5.993], [1.548, 0.157, 5.321], [4.211, 0.313, 5.277], [0.782, 0.858, 9.784], [10.237, 6.473, 9.7], [6.588, 3.4, 17.384], [5.223, 2.598, 10.908], [2.196, 1.084, 13.348], [2.997, 3.993, 10.849], [4.683, 4.481, 6.83], [8.061, 5.049, 12.888], [4.125, 7.912, 11.991], [7.374, 6.486, 13.398], [9.201, 2.447, 9.69], [3.076, 2.492, 6.068], [5.473, 1.724, 12.264], [0.82, 5.286, 10.089], [6.43, 4.784, 8.713], [8.793, 5.782, 9.808], [9.149, 4.119, 7.725], [5.923, 6.769, 14.029], [2.651, 0.53, 7.603], [2.819, 7.339, 11.198], [9.586, 7.378, 6.711], [9.504, 0.503, 5.286], [8.792, 3.213, 5.286], [6.974, 1.133, 5.096], [2.94, 1.406, 10.7], [6.045, 9.573, 6.441], [2.852, 0.456, 12.018], [5.433, 1.809, 6.984], [8.686, 4.574, 6.231], [9.487, 0.799, 11.68], [8.088, 0.052, 12.211], [1.424, 4.346, 11.275], [1.196, 0.878, 8.237], [6.988, 1.251, 12.192], [10.424, 8.464, 5.814], [10.463, 2.909, 17.972], [5.358, 2.533, 19.956], [1.866, 3.245, 19.899], [10.549, 8.79, 19.518], [10.677, 1.295, 21.817], [3.753, 3.793, 19.504], [5.865, 7.855, 19.99], [8.933, 7.539, 19.908], [7.134, 3.494, 19.405], [10.482, 4.181, 19.5], [2.163, 8.508, 14.669], [6.853, 9.68, 19.589], [7.177, 5.074, 23.205], [3.075, 4.984, 18.014], [5.428, 9.026, 23.57], [8.508, 4.979, 19.027], [5.428, 7.658, 22.099], [3.183, 3.769, 15.329], [3.673, 3.824, 21.619], [7.177, 6.542, 21.811], [10.68, 3.824, 21.622], [10.676, 5.073, 23.208], [3.675, 1.295, 21.814], [9.433, 1.176, 18.595], [5.424, 3.777, 23.57], [1.93, 9.023, 23.571], [4.04, 7.234, 17.42], [10.676, 6.543, 21.815], [9.016, 2.691, 20.035], [1.929, 3.776, 23.582], [1.926, 0.966, 23.632], [8.927, 0.969, 23.631], [3.81, 2.622, 17.822], [8.923, 6.221, 23.629], [7.184, 3.822, 21.622], [5.428, 0.967, 23.624], [5.692, 5.065, 19.283], [5.427, 2.408, 22.098], [7.184, 9.071, 21.616], [1.122, 10.373, 16.862], [1.926, 7.658, 22.097], [1.926, 6.22, 23.629], [8.928, 7.66, 22.097], [1.683, 3.65, 16.783], [1.952, 6.815, 15.65], [0.606, 9.637, 15.066], [9.643, 0.538, 16.747], [1.72, 7.579, 19.828], [10.677, 10.32, 23.202], [5.511, 1.579, 17.751], [0.662, 8.402, 17.598], [5.303, 5.475, 14.79], [3.679, 6.544, 21.815], [7.179, 10.323, 23.201], [10.679, 9.072, 21.615], [0.709, 5.363, 18.064], [7.188, 6.685, 18.975], [6.97, 6.137, 17.077], [1.926, 2.411, 22.106], [8.929, 2.412, 22.104], [3.676, 10.319, 23.201], [8.932, 3.778, 23.581], [7.162, 8.618, 17.954], [8.892, 10.084, 19.702], [3.676, 5.072, 23.206], [7.18, 1.294, 21.812], [7.351, 1.327, 18.682], [5.429, 6.22, 23.632], [8.93, 9.026, 23.572], [2.099, 6.892, 17.864], [3.676, 9.071, 21.614], [5.176, 10.319, 18.658], [8.516, 4.683, 16.225], [10.14, 1.683, 14.22], [3.595, 1.51, 14.996], [3.897, 4.528, 13.403], [0.734, 0.168, 18.884], [5.097, 8.979, 16.801], [0.259, 4.025, 15.5], [4.473, 0.433, 12.392], [8.545, 8.67, 15.622], [7.993, 4.033, 14.161], [9.355, 6.38, 15.526], [5.036, 5.171, 16.917], [4.886, 6.631, 12.683], [5.873, 8.082, 14.924], [8.438, 10.186, 13.688], [5.344, 0.689, 16.04], [0.356, 5.822, 14.183], [1.742, 1.691, 16.231], [3.013, 9.724, 16.118]]}, "notes_on_the_results": {"known_limit": "Where our DFT code holds a lanthanide's 4f shell in the core, it uses pslibrary's PAW files with an added f projector. That projector was set by agreement with VASP, so a repeat in VASP isn't wholly independent. "}, "run_times": ["melt and quench of 2 cells with the learned potential PET-MAD, 64 runs (163 atoms): 2,783 to 5,676 s each on 4 vCPUs (AMD EPYC, Intel Xeon).", "r²SCAN relaxation in our DFT code, 128 runs (163 atoms): 131 to 1,271 s each on 16 vCPUs (AMD EPYC, Intel Xeon).", "HSE06 single point in our DFT code, 4 runs (163 atoms): 660 to 1,453 s each on 16 vCPUs (Intel Xeon)."]}